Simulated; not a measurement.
{"formula": "Sr2Cu2FeAlO7", "space_group": "Ima2", "property": "band gap and magnetic moments under pressure", "method": {"name": "r²SCAN+U (U = 2.5 eV on Fe), from cells of slightly less and more volume with the shape and atoms relaxed, at 0 K", "program": "dft", "known_error": "In our tests of r²SCAN on nine mostly stiff crystals without moments, the gap's dE/d ln V was on average 1.0 eV from the measured one and its dE/dP 7 meV per GPa, though a soft crystal's error per GPa can be many times that, and those tests say nothing of a magnet's slopes."}, "notes": ["The remaining notes are on the crystal's structure and ground state.", "r²SCAN binds monovalent Cu in oxides too weakly against divalent Cu and the metal, by about 0.1 eV for each Cu atom in our test against measurement. So it makes Cu₂O unstable against CuO and Cu, though the real one is stable.", "r²SCAN+U can choose the wrong magnetic order, or give one to a crystal that really has none."], "caution": "The crystal's structure or ground state is in some doubt; see the notes after the results.", "values": {"gap_slope_with_pressure_meV_per_GPa": 10.6, "gap_slope_with_log_volume_eV": -1.28, "least_direct_gap_slope_with_log_volume_eV": -1.24, "log_moment_slope_with_log_volume": 0.08, "hydrostatic_bulk_modulus_GPa": 121}, "structure": {"cell": {"a": 22.893, "b": 5.332, "c": 5.263}, "sites": [["Sr", "8c", 0.1483, 0.0117, 0], ["Cu", "8c", 0.0592, 0.5008, 0.0071], ["Fe", "4b", 0.25, 0.5648, 0.9555], ["Al", "4a", 0, 0, 0.0062], ["O", "4b", 0.25, 0.606, 0.5963], ["O", "8c", 0.0536, 0.1788, 0.1859], ["O", "8c", 0.0545, 0.6775, 0.3302], ["O", "8c", 0.1721, 0.0293, 0.5167]], "relaxed_in": "r²SCAN+U (U = 2.5 eV on Fe)", "starting_structure": "a calculated one from the Materials Project"}, "ground_state": {"method": "r²SCAN+U", "program": "dft", "energy_above_hull_meV_per_atom": 85, "band_gap_eV": 1.39, "magnetic_order": "antiferromagnetic"}, "notes_on_the_results": {"notes": ["With 2% less and more volume (steps of 0.02 in ln V), and the shape and atoms relaxed, in the same magnetic order, the pressure changes by +2.54 and −2.30 GPa, which is a bulk modulus of 121 GPa. Each 1% of volume changes a by 0.39%, b by 0.34% and c by 0.28%.", "The r²SCAN+U gap changes by +25 meV when squeezed and by −27 meV when stretched, so dE/d ln V is −1.28 eV and dE/dP is 10.6 meV per GPa.", "The least direct gap changes by +23 meV when squeezed and by −27 meV when stretched, so its dE/d ln V is −1.24 eV and its dE/dP is 10.2 meV per GPa.", "The integral of the spin density's size, which is 0.48 μB per atom, changes by −0.17% when squeezed and by +0.16% when stretched, so d ln m/d ln V is 0.08.", "The remaining notes are on the crystal's structure and ground state.", "The crystal's relaxation began in space group C2 with 26 atoms in the primitive cell, and ended within 0.03 Å of the higher symmetry of space group Ima2.", "The crystal has moments on Cu, which has no U, and in our tests on such compounds the gap in r²SCAN+U was typically a third of HSE06's."]}, "run_times": {"this_property": ["r²SCAN+U relaxation in a fixed cell, 6 runs (26 atoms, 147 k-points, spin-polarised): from 87 s (1 step) to 5.2 min (5 steps) on 16 vCPUs, summing to 20 min.", "r²SCAN+U single point with band energies, 3 runs (26 atoms, 147 k-points, bands at 45 k-points, spin-polarised): 44 s to 2.6 min each on 16 vCPUs, summing to 5.0 min.", "Together these used 6.7 vCPU-hours."]}}